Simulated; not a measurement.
{"material": "amorphous SiO₂/largely crystalline HfO₂ with an oxide layer of 50% Nd and 50% Sc", "family": "dipole layers between amorphous silica and largely crystalline hafnia", "design": {"dopant": "Sc", "codopant": "Nd", "share": 50}, "added_cations_1e14_per_cm2": {"Nd": 3.63, "Sc": 3.63}, "method": "Learned potentials made this structure. NEP89 quenched the two films, and PET-MAD relaxed them, and then, with every mass set to 25 u, melted the middle of the stack at 5000 K, held it at 3200 K for 4.5 ps, cooled it to 1400 K in 9 ps and then to 100 K, and relaxed it. r²SCAN in our DFT code at 500 eV (PAW, Γ point, dipole correction) then relaxed it for up to 12 steps, towards 0.12 eV/Å. Atoms tagged 0 stayed where the potentials put them, and those tagged 2 moved as one body. The undoped stacks' and crystalline oxides' values were calculated beforehand in our DFT code, with the same PAW files. A threshold shift is the vacuum step of a blank, which is the same stack with a layer of HfO₂, less this stack's. The learned potential is poor for open 4f shells, so it melted La in place of Nd, and only the DFT relaxation tells the two apart. There Nd is trivalent, with its 4f electrons held in the core, so their levels are left out of the gap.", "check_against_measurements": "This method missed its check: for six elements, differences between mean shifts were 0.32 V off, where 0.25 was allowed and predicting no change gives 0.44. That supports a large change's direction, and not its size. The other quantities are unchecked. No measured shift was compared for Nd. Measured with Sc alone, in other stacks: −0.05 V for a whole film of its oxide, with fixed charge taken out (Adachi et al., ECS Transactions 11(4), 157, 2007).", "limits": "There is no silicon channel, gate metal or fixed charge, and the layer was put at the interface by hand. The potentials have no explicit long-range electrostatics. PET-MAD's energies favour large dipoles more than r²SCAN's do, so it probably exaggerates differences between layers. The slab's free faces can set its gap. The melt's height is fixed by an assumed volume for each oxide, which the added thickness mostly repeats.", "note": "This is one small glass. Its step scatters from glass to glass by 0.6 to 1.2 V, depending on the layer, so only the mean of many is a prediction. A state's shares are as our DFT code divides it among the atoms, and another division would give other shares.", "caution": "Some of these results are doubtful; see the notes after them.", "zero_of_the_shifts": "The blank only adds HfO₂ to HfO₂, which should shift nothing, yet its vacuum step lies 0.26 ± 0.05 V from that of the stack with no layer, for an unknown cause. So the zero of these shifts is unsure by about that much, and those from the blank were mostly more negative than the measured ones.", "threshold_shift_of_all_cells_V": {"mean": -0.433, "standard_error": 0.063, "cells": 128, "mean_from_the_stack_with_no_layer": -0.168}, "r2SCAN": {"vacuum_step_hafnia_less_silica_eV": -1.433, "slab_gap_eV": 4.033, "highest_filled_state_shares": {"O": 0.95, "Si": 0.04, "Hf": 0.0, "Sc": 0.01, "Nd": 0.0}, "lowest_empty_state_shares": {"O": 0.39, "Si": 0.0, "Hf": 0.61, "Sc": 0.0, "Nd": 0.0}, "threshold_shift_V": -0.16, "largest_force_left_eV_per_angstrom": 0.094, "dopants": {"Nd": {"effective_coordination_number": 5.03, "oxygen_bond_angstrom": 2.376, "share_of_its_oxygens_on_Si": 0.57, "share_of_its_oxygens_on_Hf": 0.48}, "Sc": {"effective_coordination_number": 4.97, "oxygen_bond_angstrom": 2.086, "share_of_its_oxygens_on_Si": 0.55, "share_of_its_oxygens_on_Hf": 0.55}}, "Si_O_Si_bridges": 38, "oxygens_on_one_Si": 20, "O_O_bonds": 0}, "structure_from_the_learned_potentials": {"cell_angstrom": [10.5, 10.5, 29.0], "elements": "O O O Si O O Si O O Si Si Si O O Si Si O Si O Si O Si Si Si O O Si O Si O O O Si Si O O Si O O Si O O Si O O O O O O O O O O Si O Si Si O O Si O O O O O O O O Si O O O O O O O Hf Hf Hf Hf Hf Hf O Hf O Hf O O O O Hf O Hf O O O Hf O O Hf O O O O O O Hf Hf O O O O Hf Hf O O O O O O O O O O Hf O O O O O Hf Hf Hf Hf O Hf O Hf O O O O O Hf O O O Sc Sc O Sc O O Nd O O O O Nd O Nd Sc O Nd", "tags": "10010000100000111011110111110010001010000100001011110011000110000111010121122221211111121222112222112211111121212121211121222121221122221212122111111111111111111111", "positions_angstrom": [[1.658, 8.267, 15.275], [1.394, 6.51, 7.436], [8.62, 4.161, 5.178], [10.013, 7.627, 11.109], [8.257, 10.079, 8.718], [5.277, 7.773, 5.65], [3.845, 8.242, 6.218], [9.301, 0.424, 6.617], [5.405, 8.3, 10.099], [4.896, 7.31, 8.929], [1.675, 0.043, 8.804], [8.517, 4.153, 8.306], [9.757, 8.275, 7.35], [2.667, 0.768, 7.767], [8.532, 10.435, 10.299], [7.049, 3.847, 10.62], [5.866, 4.708, 11.272], [6.628, 7.547, 6.504], [4.247, 6.036, 9.755], [3.365, 1.021, 11.025], [4.074, 1.948, 9.894], [6.023, 9.599, 15.193], [4.367, 3.67, 6.221], [7.082, 0.706, 12.872], [9.284, 9.128, 10.95], [0.096, 2.941, 12.493], [9.262, 2.243, 12.017], [0.652, 7.851, 12.254], [2.022, 5.938, 6.053], [6.277, 7.185, 8.071], [7.189, 0.076, 11.273], [3.202, 4.806, 6.087], [3.911, 0.792, 6.756], [8.727, 9.536, 7.268], [6.476, 2.708, 9.602], [3.847, 7.892, 7.822], [1.173, 8.284, 16.788], [3.892, 2.138, 5.798], [4.679, 3.568, 7.81], [0.535, 7.675, 8.156], [0.061, 2.708, 6.347], [7.993, 3.214, 11.764], [7.195, 4.681, 5.849], [7.486, 8.92, 6.436], [1.434, 8.998, 8.4], [0.747, 5.16, 5.336], [10.095, 8.571, 16.991], [3.81, 9.864, 5.976], [0.018, 7.164, 9.633], [5.941, 1.707, 13.261], [6.892, 9.808, 13.704], [2.724, 2.026, 12.121], [7.202, 4.192, 7.387], [10.064, 4.243, 5.998], [9.428, 1.221, 10.733], [4.428, 5.524, 11.327], [5.148, 2.332, 8.739], [7.341, 6.294, 5.788], [0.371, 0.977, 8.603], [1.326, 1.448, 15.647], [2.159, 0.151, 10.322], [2.702, 7.331, 5.464], [9.688, 4.899, 7.449], [8.979, 2.593, 8.423], [5.714, 4.137, 5.371], [9.253, 6.059, 15.561], [3.17, 4.778, 11.987], [8.1, 4.75, 9.735], [9.943, 1.676, 7.471], [4.756, 6.734, 12.4], [5.21, 1.019, 7.752], [4.213, 0.029, 11.954], [10.023, 0.788, 23.822], [10.077, 9.56, 19.999], [10.034, 3.891, 19.972], [1.274, 3.182, 21.806], [3.027, 4.599, 22.287], [1.274, 1.936, 23.394], [8.28, 7.181, 23.397], [8.304, 8.1, 19.653], [6.526, 4.6, 22.286], [8.144, 2.983, 19.653], [4.725, 9.603, 18.261], [6.451, 5.616, 18.555], [3.269, 5.494, 16.204], [3.13, 0.423, 18.483], [4.849, 6.84, 18.159], [8.285, 8.43, 21.814], [8.669, 1.17, 13.158], [1.276, 5.709, 22.006], [10.027, 9.845, 22.3], [1.278, 8.431, 21.813], [1.413, 3.027, 19.689], [6.487, 4.334, 20.173], [10.03, 8.477, 23.776], [3.025, 8.479, 23.77], [8.275, 1.934, 23.392], [3.024, 3.231, 23.762], [6.44, 8.048, 15.462], [1.948, 3.578, 13.2], [10.024, 3.23, 23.767], [4.775, 0.461, 22.003], [2.965, 7.073, 19.856], [7.926, 4.184, 18.08], [6.501, 1.792, 19.904], [3.074, 4.395, 20.132], [4.788, 8.225, 19.715], [3.158, 5.669, 18.339], [4.777, 5.713, 21.999], [1.701, 4.12, 17.983], [6.523, 3.23, 23.758], [4.764, 4.282, 18.107], [3.024, 9.847, 22.296], [6.502, 0.304, 18.365], [3.03, 6.036, 23.815], [6.556, 7.016, 20.03], [8.278, 0.457, 22.007], [10.08, 6.988, 19.675], [3.104, 1.833, 19.94], [2.963, 9.604, 20.173], [3.025, 0.791, 23.818], [1.675, 9.409, 17.913], [1.273, 0.459, 22.009], [4.773, 3.187, 21.803], [6.525, 9.848, 22.295], [0.836, 1.312, 18.867], [6.527, 6.037, 23.814], [9.307, 8.334, 14.309], [8.281, 3.181, 21.805], [8.278, 5.71, 22.003], [9.943, 0.055, 18.048], [4.807, 2.934, 19.664], [4.774, 1.936, 23.388], [4.778, 7.183, 23.393], [10.026, 6.035, 23.819], [10.027, 4.596, 22.291], [8.11, 9.415, 18.136], [1.277, 7.182, 23.398], [8.516, 1.414, 18.428], [6.528, 8.479, 23.767], [4.809, 1.584, 18.1], [4.776, 8.435, 21.811], [6.523, 0.79, 23.816], [1.248, 8.163, 19.731], [3.583, 3.126, 14.393], [1.875, 0.696, 14.315], [8.892, 6.727, 11.88], [4.034, 1.056, 13.697], [3.081, 3.494, 16.233], [1.278, 5.465, 13.805], [10.01, 6.504, 13.736], [6.6, 0.104, 16.314], [0.0, 0.662, 16.142], [3.182, 6.715, 14.288], [6.514, 9.564, 20.136], [2.55, 1.451, 16.745], [7.997, 6.801, 17.932], [1.187, 3.046, 15.293], [0.183, 9.841, 13.513], [1.495, 6.948, 17.711], [9.962, 5.34, 17.66], [8.347, 7.824, 16.072], [4.498, 9.86, 14.769], [6.569, 8.08, 11.918]]}, "structure_after_r2SCAN": {"cell_angstrom": [10.5, 10.5, 29.0], "elements": "O O O Si O O Si O O Si Si Si O O Si Si O Si O Si O Si Si Si O O Si O Si O O O Si Si O O Si O O Si O O Si O O O O O O O O O O Si O Si Si O O Si O O O O O O O O Si O O O O O O O Hf Hf Hf Hf Hf Hf O Hf O Hf O O O O Hf O Hf O O O Hf O O Hf O O O O O O Hf Hf O O O O Hf Hf O O O O O O O O O O Hf O O O O O Hf Hf Hf Hf O Hf O Hf O O O O O Hf O O O Sc Sc O Sc O O Nd O O O O Nd O Nd Sc O Nd", "tags": "10010000100000111011110111110010001010000100001011110011000110000111010121122221211111121222112222112211111121212121211121222121221122221212122111111111111111111111", "positions_angstrom": [[1.498, 8.152, 14.958], [1.394, 6.51, 7.436], [8.62, 4.161, 5.178], [9.965, 7.602, 11.05], [8.257, 10.079, 8.718], [5.277, 7.773, 5.65], [3.845, 8.242, 6.218], [9.301, 0.424, 6.617], [5.417, 8.294, 10.089], [4.896, 7.31, 8.929], [1.675, 0.043, 8.804], [8.517, 4.153, 8.306], [9.757, 8.275, 7.35], [2.667, 0.768, 7.767], [8.502, 10.419, 10.28], [7.042, 3.816, 10.612], [5.859, 4.671, 11.263], [6.628, 7.547, 6.504], [4.255, 6.029, 9.751], [3.349, 1.042, 10.955], [4.031, 1.99, 9.84], [5.899, 9.491, 15.016], [4.367, 3.67, 6.221], [7.019, 0.645, 12.794], [9.25, 9.111, 10.944], [0.045, 2.888, 12.445], [9.216, 2.182, 11.998], [0.606, 7.819, 12.184], [2.022, 5.938, 6.053], [6.277, 7.185, 8.071], [7.143, 0.051, 11.202], [3.202, 4.806, 6.087], [3.911, 0.792, 6.756], [8.727, 9.536, 7.268], [6.479, 2.674, 9.597], [3.847, 7.892, 7.822], [1.086, 8.175, 16.493], [3.892, 2.138, 5.798], [4.679, 3.568, 7.81], [0.535, 7.675, 8.156], [0.061, 2.708, 6.347], [7.957, 3.161, 11.763], [7.195, 4.681, 5.849], [7.486, 8.92, 6.436], [1.434, 8.998, 8.4], [0.747, 5.16, 5.336], [10.029, 8.498, 16.755], [3.81, 9.864, 5.976], [-0.007, 7.132, 9.599], [5.932, 1.676, 13.235], [6.754, 9.713, 13.538], [2.693, 2.067, 12.002], [7.202, 4.192, 7.387], [10.064, 4.243, 5.998], [9.413, 1.187, 10.708], [4.463, 5.54, 11.32], [5.148, 2.332, 8.739], [7.341, 6.294, 5.788], [0.371, 0.977, 8.603], [1.268, 1.377, 15.398], [2.154, 0.128, 10.314], [2.702, 7.331, 5.464], [9.688, 4.899, 7.449], [8.979, 2.593, 8.423], [5.714, 4.137, 5.371], [9.222, 6.013, 15.407], [3.193, 4.869, 12.047], [8.093, 4.73, 9.741], [9.943, 1.676, 7.471], [4.83, 6.749, 12.378], [5.21, 1.019, 7.752], [4.236, 0.07, 11.849], [9.951, 0.65, 23.495], [9.999, 9.434, 19.68], [9.954, 3.787, 19.656], [1.202, 3.043, 21.479], [2.955, 4.46, 21.96], [1.202, 1.797, 23.067], [8.208, 7.042, 23.07], [8.222, 7.979, 19.344], [6.454, 4.461, 21.96], [8.069, 2.879, 19.324], [4.672, 9.49, 17.957], [6.376, 5.501, 18.234], [3.194, 5.398, 15.919], [3.074, 0.298, 18.178], [4.768, 6.718, 17.861], [8.213, 8.291, 21.487], [8.627, 1.062, 13.104], [1.204, 5.57, 21.68], [9.955, 9.706, 21.973], [1.206, 8.292, 21.487], [1.331, 2.909, 19.37], [6.398, 4.222, 19.841], [9.958, 8.338, 23.449], [2.953, 8.34, 23.443], [8.203, 1.795, 23.065], [2.952, 3.093, 23.435], [6.318, 7.95, 15.291], [1.884, 3.527, 13.125], [9.952, 3.091, 23.44], [4.703, 0.322, 21.676], [2.878, 6.964, 19.54], [7.859, 4.074, 17.765], [6.42, 1.692, 19.596], [3.012, 4.275, 19.813], [4.714, 8.1, 19.394], [3.059, 5.578, 18.027], [4.705, 5.574, 21.672], [1.59, 4.038, 17.703], [6.451, 3.091, 23.431], [4.656, 4.151, 17.76], [2.952, 9.708, 21.969], [6.438, 0.206, 18.084], [2.958, 5.897, 23.488], [6.47, 6.89, 19.721], [8.206, 0.318, 21.681], [10.016, 6.858, 19.364], [3.023, 1.719, 19.619], [2.893, 9.481, 19.857], [2.953, 0.652, 23.491], [1.653, 9.286, 17.588], [1.201, 0.32, 21.682], [4.701, 3.048, 21.476], [6.453, 9.709, 21.968], [0.74, 1.195, 18.574], [6.455, 5.898, 23.487], [9.123, 8.289, 14.133], [8.209, 3.043, 21.479], [8.206, 5.571, 21.676], [9.865, -0.047, 17.751], [4.722, 2.821, 19.346], [4.702, 1.798, 23.061], [4.706, 7.044, 23.066], [9.954, 5.896, 23.492], [9.955, 4.458, 21.964], [8.016, 9.284, 17.814], [1.205, 7.043, 23.071], [8.434, 1.289, 18.146], [6.456, 8.34, 23.44], [4.736, 1.484, 17.779], [4.704, 8.296, 21.484], [6.451, 0.651, 23.489], [1.172, 8.053, 19.411], [3.568, 3.003, 14.266], [1.806, 0.616, 14.075], [8.822, 6.697, 11.77], [4.0, 1.014, 13.597], [3.159, 3.382, 16.087], [1.176, 5.401, 13.636], [9.96, 6.463, 13.628], [6.545, 0.038, 16.058], [-0.07, 0.574, 15.852], [3.065, 6.628, 14.01], [6.454, 9.436, 19.825], [2.476, 1.347, 16.5], [7.938, 6.682, 17.684], [1.151, 2.974, 15.091], [0.07, 9.775, 13.388], [1.392, 6.83, 17.393], [9.896, 5.266, 17.455], [8.245, 7.78, 15.884], [4.37, 9.78, 14.654], [6.652, 8.023, 11.867]]}, "notes_on_the_results": {"known_limit": "Where our DFT code holds a lanthanide's 4f shell in the core, it uses pslibrary's PAW files with an added f projector. That projector was set by agreement with VASP, so a repeat in VASP isn't wholly independent. "}, "run_times": ["melt and quench of 2 cells with the learned potential PET-MAD, 64 runs (164 atoms): 2,202 to 6,378 s each on 4 vCPUs (AMD EPYC, Intel Xeon).", "r²SCAN relaxation in our DFT code, 128 runs (164 atoms): 132 to 704 s each on 16 vCPUs (AMD EPYC, Intel Xeon).", "HSE06 single point in our DFT code, 4 runs (164 atoms): 435 to 778 s each on 16 vCPUs (AMD EPYC)."]}